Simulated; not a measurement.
{"molecule": "SiHClI2", "what": "The cross section and rate for the ionisation of chlorodiiodosilane by electrons, with its polarisability, in the gas", "formula": "HClI2Si", "about": "Each species is calculated as one molecule in vacuum, in its lowest form found. Molecules are chosen to fill series, and some have never been made.", "series": ["The ions of SiClI2X, in the gas", "The ions of SiHI2X, in the gas", "The ions of SiHClX2, in the gas", "The ions of SiHClIₙ, in the gas"], "method": {"structure": "The lowest form found of the neutral, a singlet, from starts that the learned potential OrbMol-v2 proposed. It was relaxed in ωB97X-D3(BJ), in PySCF.", "cross_section": "The binary-encounter-Bethe (BEB) model of Kim and Rudd (Phys. Rev. A 50, 3954), a formula with no fitted constant, on the binding and kinetic energies of Hartree–Fock orbitals from PySCF 2.15.1. Those are in def2-TZVP. The level with the largest share (92%) of the orbital that ωB97X-D3(BJ)'s ion lacks is moved to ωB97M-V's vertical ionisation energy, as is any that lies above that, and the others keep Hartree–Fock's energies, which are often too deep. The rates depend strongly on those levels, so they're rougher than the peak. It's the total over all the ions that a collision gives, but leaves out excitation followed by autoionisation. Orbitals of like energies are listed together. Atoms beyond Ne have that basis uncontracted, and SBKJC core potentials, after Huo and Kim (Chem. Phys. Lett. 319, 576). Ionisation from those cores is left out.", "on_G₀W₀'s_levels": "The same sum, on ωB97X-D3(BJ)'s orbitals in that basis, with their binding energies from PySCF's G₀W₀ (density-fitted, by analytic continuation), and with no level moved. Each estimates a band of the photoelectron spectrum, without spin–orbit coupling, though beyond about 20 eV a real band often breaks up into satellites. Levels that DFT puts deeper than 40 eV only keep DFT's energies, and are marked so. A level's make-up is Löwdin's, in the free atoms' orbitals.", "dipole_and_polarisability": "ωB97M-V without its VV10 term, in PySCF, with all electrons in x2c-TZVPPall and diffuse functions. The polarisability is the electronic part alone, from the dipole in small static fields."}, "checks_against_measurements": ["On 13 measured peak cross sections of main-group molecules (etchants, CO2 and halides of Si, Ga, Ge and Sn), BEB on Hartree–Fock's levels is off by a mean of 1.54 Å² (20.6%), and it misses the limits that were set beforehand (20% in values, 50% in their differences, and 85% of those with the right sign). Its mean signed error is -9.8%, and its largest is 3.71 Å². Its differences between related molecules are 38% off, and 10 of the 11 that are clearly not zero have the right sign. On those 13, BEB on G₀W₀'s levels is off by 22.7%, and misses the limits too. On 7 more (alcohols, oxides of nitrogen and C2H2), which are too few to judge, the two are off by 12.5% and 20.6%, or 16.1% and 19.5% with a rough value for SiMe4.", "The rates, and the cross sections away from the peak, aren't checked.", "On 240 measured photoelectron bands up to 20 eV, of 50 small closed-shell molecules with no metal (matched in order), G₀W₀ is off by a mean of 0.24 eV (1.6%) and at most 1.0 eV, which passes the limit of 3% that was set beforehand. On 58 measured first bands of closed shells, many with heavy atoms, G₀W₀ is off by a mean of 0.15 eV (1.3%) and at most 0.5 eV, which passes the limit of 3% that was set beforehand. Radicals' aren't checked.", "On 16 measured polarisabilities (of hydrides, halides, three metallocenes and OsO4), ωB97M-V is off by a mean of 0.31 Å³ (3.6%), which passes the limit of 6% that was set beforehand, as do its trends. It had no case like this one, so this counts as unchecked."], "vertical_ionisation_energy_eV": {"ωB97M-V": 9.69, "PBE0-D3(BJ)": 9.42, "r²SCAN-D4": 9.3, "B2GP-PLYP-D3(BJ)": 9.56, "CCSD(T)": 9.68}, "Hartree–Fock_orbitals_[binding_eV,kinetic_eV,electrons]": [[10.2, 14.2, 2, "moved to the ionisation energy"], [10.7, 13.7, 4], [11.1, 13.6, 2], [12.2, 17.6, 2], [12.8, 20.0, 2], [14.3, 18.0, 4], [15.4, 18.4, 2], [19.0, 13.3, 2], [24.7, 10.5, 2], [25.6, 9.3, 2], [30.6, 13.7, 2]], "BEB_cross_section_Å²": {"10 eV": 0.0644, "12 eV": 1.09, "15 eV": 3.71, "20 eV": 7.94, "30 eV": 12.9, "50 eV": 16.0, "70 eV": 16.0, "100 eV": 14.8, "200 eV": 10.9, "500 eV": 6.0, "1000 eV": 3.55}, "its_peak": {"eV": 59, "Å²": 16.1}, "BEB_rate_coefficient_for_Maxwellian_electrons_m³_per_s": {"kT = 2 eV": {"value": 5.9e-16, "with_the_methods'_highest_and_lowest_ionisation_energies": [5.9e-16, 6.5e-16]}, "kT = 3 eV": {"value": 4.7e-15, "with_the_methods'_highest_and_lowest_ionisation_energies": [4.7e-15, 5e-15]}, "kT = 5 eV": {"value": 2.8e-14, "with_the_methods'_highest_and_lowest_ionisation_energies": [2.8e-14, 3e-14]}, "kT = 10 eV": {"value": 1.3e-13, "with_the_methods'_highest_and_lowest_ionisation_energies": [1.3e-13, 1.4e-13]}}, "on_G₀W₀'s_levels": {"G₀W₀_levels_[binding_eV,kinetic_eV,electrons,make-up]": [[9.9, 14.5, 2, "98% I 5p"], [10.3, 14.2, 4, "92% I 5p"], [10.7, 14.3, 2, "88% I 5p"], [11.7, 18.8, 2, "50% I 5p, 42% Cl 3p"], [12.1, 20.7, 2, "64% Cl 3p, 20% I 5p"], [13.5, 16.9, 4, "42% Cl 3p, 31% I 5p"], [14.4, 18.1, 2, "46% Cl 3p, 25% Si 3p"], [17.6, 13.2, 2, "29% Si 3s"], [21.4, 10.7, 2, "85% I 5s"], [22.2, 9.6, 2, "73% I 5s"], [25.9, 13.6, 2, "78% Cl 3s"]], "BEB_cross_section_Å²": {"10 eV": 0.0163, "12 eV": 1.3, "15 eV": 4.33, "20 eV": 8.88, "30 eV": 14.3, "50 eV": 17.5, "70 eV": 17.4, "100 eV": 16.0, "200 eV": 11.7, "500 eV": 6.41, "1000 eV": 3.78}, "its_peak": {"eV": 58, "Å²": 17.6}, "BEB_rate_coefficient_for_Maxwellian_electrons_m³_per_s": {"kT = 2 eV": 6.8e-16, "kT = 3 eV": 5.3e-15, "kT = 5 eV": 3.2e-14, "kT = 10 eV": 1.5e-13}, "agreement": "Its first level, at 9.92 eV, is within 1% of ωB97M-V's vertical ionisation energy without its spin–orbit shift. Its peak is 9% above that on Hartree–Fock's levels, and its rate at kT = 3 eV is 14% above theirs."}, "in_ωB97M-V": {"dipole_moment_D": 0.6, "mean_polarisability_Å³": 16.1}, "atoms_in_ωB97X-D3(BJ)_Å": "Si 0.000 0.000 0.000; H -0.076 1.109 -0.960; Cl -1.227 0.406 1.572; I 2.256 -0.227 0.781; I -0.710 -2.027 -1.067", "run_times": ["ωB97X-D3(BJ) relaxations of a neutral species, with its vibrations, and its single points in four functionals and with spin–orbit coupling, and its ions at that structure, its Hartree–Fock orbitals and its dipole in small fields, in PySCF (5 atoms): 289 s on 8 vCPUs (AMD EPYC).", "ωB97X-D3(BJ) single points of a neutral and its cation, with the neutral's Hartree–Fock orbitals and G0W0 levels, in PySCF (5 atoms): 90 s on 4 vCPUs (AMD EPYC)."]}